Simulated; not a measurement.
{"formula": "Ba2CuO2Cl", "space_group": "R-3m", "property": "shifts of the vibrations at Γ with pressure", "method": {"name": "harmonic modes at Γ, from force constants by perturbation theory in r²SCAN, in cells with 2% less and more volume, with the shape and atoms relaxed", "program": "The DFT code, with our own scripts for the modes and their slopes", "known_error": "In our tests on 14 insulators without moments, half of 62 measured slopes, all under 10 cm⁻¹ per GPa, were met within 0.4, and nine in ten within 1.1."}, "notes": ["A Grüneisen parameter is −d ln ν/d ln V, and a slope is that times the frequency over the bulk modulus, both at zero pressure and 0 K.", "Under 50 cm⁻¹ neither a Grüneisen parameter nor a slope counts as a value, since a small error in the forces can change them much.", "In our tests, two codes' Grüneisen parameters differed by up to 0.15 for lines above 170 cm⁻¹, and mostly by up to 0.4 for those from 90 to 150, and none under 90 was compared. For a line near 90 cm⁻¹ that pressure softens fast, they were −5.9 and −4.4.", "Polar modes are taken at their transverse frequencies.", "The remaining notes are on the crystal's structure and ground state.", "r²SCAN puts Cu's and Ag's filled d levels too high, so such a compound's gap is typically 0.8 to 1.5 eV too narrow, and can close."], "structure": {"cell": {"a": 4.282, "c": 28.382}, "sites": [["Ba", "6c", 0, 0, 0.2456], ["Cu", "3a", 0, 0, 0], ["O", "6c", 0, 0, 0.063], ["Cl", "3b", 0, 0, 0.5]], "relaxed_in": "r²SCAN", "starting_structure": "a measured one from the Crystallography Open Database"}, "values": {"highest_mode_slope_cm-1_per_GPa": 7.3, "highest_mode_gruneisen_parameter": 0.53, "least_gruneisen_parameter_of_modes_from_50_cm-1": 0.48, "modes": [{"frequency_cm-1": 46, "symmetry": "Eg", "allowed_in": "Raman", "gruneisen_parameter": null, "slope_cm-1_per_GPa": null, "kinetic_energy_and_motion": "Ba 90%"}, {"frequency_cm-1": 106, "symmetry": "Eu", "allowed_in": "infrared", "gruneisen_parameter": 3.3, "slope_cm-1_per_GPa": 7.6, "kinetic_energy_and_motion": "Cl 90%"}, {"frequency_cm-1": 113, "symmetry": "A1g", "allowed_in": "Raman", "gruneisen_parameter": 1.0, "slope_cm-1_per_GPa": 2.4, "kinetic_energy_and_motion": "Ba 100%"}, {"frequency_cm-1": 123, "symmetry": "Eu", "allowed_in": "infrared", "gruneisen_parameter": 0.7, "slope_cm-1_per_GPa": 1.9, "kinetic_energy_and_motion": "Cu 75%, Ba 23%; shifts CuO₂ groups"}, {"frequency_cm-1": 141, "symmetry": "A2u", "allowed_in": "infrared", "gruneisen_parameter": 1.3, "slope_cm-1_per_GPa": 3.9, "kinetic_energy_and_motion": "Cu 36%, Ba 32%, O 18%"}, {"frequency_cm-1": 167, "symmetry": "A2u", "allowed_in": "infrared", "gruneisen_parameter": 1.9, "slope_cm-1_per_GPa": 6.7, "kinetic_energy_and_motion": "Cl 77%, Cu 18%"}, {"frequency_cm-1": 255, "symmetry": "Eg", "allowed_in": "Raman", "gruneisen_parameter": 1.85, "slope_cm-1_per_GPa": 10.1, "kinetic_energy_and_motion": "O 90%; turns CuO₂ groups"}, {"frequency_cm-1": 299, "symmetry": "Eu", "allowed_in": "infrared", "gruneisen_parameter": 1.22, "slope_cm-1_per_GPa": 7.8, "kinetic_energy_and_motion": "O 91%; bends CuO₂ groups"}, {"frequency_cm-1": 611, "symmetry": "A1g", "allowed_in": "Raman", "gruneisen_parameter": 0.48, "slope_cm-1_per_GPa": 6.3, "kinetic_energy_and_motion": "O 100%; stretches Cu–O symmetrically"}, {"frequency_cm-1": 645, "symmetry": "A2u", "allowed_in": "infrared", "gruneisen_parameter": 0.53, "slope_cm-1_per_GPa": 7.3, "kinetic_energy_and_motion": "O 69%, Cu 31%; stretches Cu–O antisymmetrically"}], "bulk_modulus_GPa": 47, "percent_change_of_axes_for_1_percent_of_volume": {"a": 0.29, "c": 0.42}}, "ground_state": {"method": "r²SCAN", "program": "dft", "energy_above_hull_meV_per_atom": 0, "magnetic_order": "none"}, "notes_on_the_results": {"notes": ["A separate calculation of its harmonic spectrum, by frozen waves, found no imaginary mode at its own wavevectors."]}, "run_times": {"this_property": ["r²SCAN relaxation in a fixed cell, 5 runs (6 atoms, 338 k-points): from 11 s (1 step) to 23 s (4 steps) on 4 vCPUs (AMD EPYC), summing to 77 s.", "r²SCAN DFPT Γ-point phonons with their ground state, 3 runs (6 atoms, 100 k-points): 8 to 15 s each on 16 vCPUs (Intel Xeon), summing to 37 s.", "Together these used 15 vCPU-minutes."]}}